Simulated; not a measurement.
{"formula": "Ca3Zr2O7", "space_group": "Cmcm", "property": "vacancy", "of": {"defect": "Ca vacancy", "charge": 0}, "method": {"name": "r²SCAN supercell, relaxed in a fixed cell", "program": "dft", "known_error": "In 25 pure metals the vacancy's energy was 0.3 eV from the measured one on average and up to 1.1 eV off, and five vacancies other than O's in compounds with a gap were 0.2 to 1.1 eV too low; no alloy or metallic compound was checked, and of magnetic compounds only two oxides, whose O vacancies were 0.3 and 0.9 eV too high."}, "notes": ["Only the neutral defect was calculated, though in a crystal with a gap a charged one may cost less.", "An element's sites are numbered in the order in which the structure lists them.", "The remaining notes are on the crystal's structure and ground state.", "The gap in r²SCAN is typically 20 to 30% too narrow, by our tests."], "caution": "Some of these results are doubtful; see the notes after them.", "structure": {"cell": {"a": 19.847, "b": 5.753, "c": 5.738}, "sites": [["Ca", "4c", 0, 0.2217, 0.25], ["Ca", "8g", 0.1923, 0.2435, 0.25], ["Zr", "8g", 0.1014, 0.745, 0.25], ["O", "4c", 0, 0.6296, 0.25], ["O", "8e", 0.0763, 0, 0], ["O", "8e", 0.3726, 0, 0], ["O", "8g", 0.2008, 0.8529, 0.25]], "relaxed_in": "r²SCAN", "starting_structure": "a calculated one from the Materials Project"}, "values": {"formation_energy_with_its_atom_put_in_its_element_eV": null, "element_as": null, "change_of_net_moment_muB": null}, "ground_state": {"method": "r²SCAN", "program": "dft", "energy_above_hull_meV_per_atom": 61, "magnetic_order": "none"}, "notes_on_the_results": {"notes": ["Those differ slightly, which adds to the error of any difference between the runs, and can by itself fail a check.", "Its energy isn't settled. The crystal itself has a lower form, into which the defect lets it relax. With the atom put back, the supercell of 96 atoms relaxes to 34 meV per atom under the crystal, or 3.22 eV in all. There O has moved furthest, by 0.46 Å, and to within 0.1 Å the space group is Cmc2_1. In a supercell of 96 atoms that repeats every 11.5 Å, the calculation gave 9.30 eV for the vacancy on Ca2, against fcc Ca (space group Fm-3m). The vacancy is set against the supercell relaxed without it, which lies 3.22 eV under the undistorted crystal. The cell's net moment changed by 2.00 μB. A lone vacancy's energy in this crystal may be very different, so nothing here counts as a value. A learned potential (PET-OMat) finds the crystal itself ready to distort, as DFT does, so DFT started from the undistorted crystal. There was no general search for other minima, and one may be lower. Seven further starting structures for DFT had a new bond between two of the vacancy's anions. Those gave no clearly lower form.", "The remaining notes are on the crystal's structure and ground state.", "Another structure of this formula, one built by analogy in space group Cmc2_1, lies 37 meV per atom below the crystal."]}, "run_times": {"this_property": ["The learned potential PET-OMat, relaxations of a supercell with a vacancy (95 atoms, 2 defect positions): 1.9 min on 16 vCPUs (Intel Xeon).", "r²SCAN relaxation in a fixed cell, 12 runs (4 k-points): from 32 s (95 atoms, 9 steps) to 3.3 min (95 atoms, spin-polarised, 13 steps) on 16 vCPUs, summing to 13 min.", "r²SCAN single point, 20 runs: from 20 s (95 atoms, 4 k-points, spin-polarised) to 1.9 min (95 atoms, 16 k-points, spin-polarised) on 16 vCPUs, summing to 16 min.", "r²SCAN single point, 2 runs (24 atoms): 14 s (16 k-points) and 41 s (64 k-points) on 4 vCPUs (Intel Xeon).", "r²SCAN single point (95 atoms, 4 k-points, spin-polarised): 2.1 min on 16 vCPUs (Intel Xeon).", "Together these used 8.9 vCPU-hours.", "Its runs, timed or not, include those on the perfect crystal, but not any shared ones behind its element's energy."]}}